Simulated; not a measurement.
{"formula": "Ca12Al14O33", "space_group": "I-4", "property": "band gap under pressure", "method": {"name": "r²SCAN, from cells of slightly less and more volume with the shape and atoms relaxed, at 0 K", "program": "dft", "known_error": "In our tests of r²SCAN on nine mostly stiff crystals without moments, the gap's dE/d ln V was on average 1.0 eV from the measured one and its dE/dP 7 meV per GPa, though a soft crystal's error per GPa can be many times that."}, "notes": ["The remaining notes are on the crystal's structure and ground state.", "The gap in r²SCAN is typically 20 to 30% too narrow, by our tests."], "caution": "Some of these results are doubtful; see the notes after them.", "structure": {"cell": {"a": 12.002, "c": 11.903}, "sites": [["Ca", "4e", 0, 0, 0.3213], ["Ca", "4f", 0, 0.5, 0.5144], ["Ca", "8g", 0.1113, 0.2468, 0.1227], ["Ca", "8g", 0.1353, 0.7543, 0.6232], ["Al", "2a", 0, 0, 0], ["Al", "2c", 0, 0.5, 0.25], ["Al", "8g", 0.0165, 0.7691, 0.8566], ["Al", "8g", 0.0182, 0.7304, 0.3925], ["Al", "8g", 0.1259, 0.2504, 0.6256], ["O", "2b", 0, 0, 0.5], ["O", "8g", 0.0353, 0.192, 0.7232], ["O", "8g", 0.0373, 0.308, 0.5249], ["O", "8g", 0.058, 0.5972, 0.3411], ["O", "8g", 0.0593, 0.8932, 0.9207], ["O", "8g", 0.0675, 0.3181, 0.9364], ["O", "8g", 0.0691, 0.1938, 0.3068], ["O", "8g", 0.1473, 0.7114, 0.816], ["O", "8g", 0.1534, 0.7797, 0.4273]], "relaxed_in": "r²SCAN", "starting_structure": "a calculated one from the Materials Project"}, "values": {"gap_slope_with_pressure_meV_per_GPa": null, "gap_slope_with_log_volume_eV": null, "least_direct_gap_slope_with_log_volume_eV": null, "hydrostatic_bulk_modulus_GPa": 106}, "ground_state": {"method": "r²SCAN", "program": "dft", "energy_above_hull_meV_per_atom": 17, "band_gap_eV": 2.26, "magnetic_order": "none"}, "notes_on_the_results": {"notes": ["With 2% less and more volume (steps of 0.02 in ln V), and the shape and atoms relaxed, the pressure changes by +2.20 and −2.02 GPa, which is a bulk modulus of 106 GPa. Each 1% of volume changes a by 0.34% and c by 0.33%.", "The r²SCAN gap changes by +30 meV when squeezed and by −21 meV when stretched. Those make no single slope. The squeezed side alone gives a dE/d ln V of −1.48 eV and the stretched side −1.06, and neither counts as a result.", "The least direct gap changes by +30 meV when squeezed and by −21 meV when stretched. Those make no single slope. The squeezed side alone gives a dE/d ln V of −1.48 eV and the stretched side −1.06, and neither counts as a result.", "The remaining notes are on the crystal's structure and ground state.", "The crystal's relaxation began in space group P1 with 59 atoms in the primitive cell, and ended within 0.03 Å of the higher symmetry of space group I-4."]}, "run_times": {"this_property": ["r²SCAN relaxation in a fixed cell, 9 runs (59 atoms, 4×4×4 k-mesh): from 1.9 min (1 step) to 6.1 min (6 steps) on 16 vCPUs (AMD EPYC), summing to 28 min.", "r²SCAN single point with band energies, 3 runs (59 atoms, 18 k-points, bands at 77 k-points): 79 to 94 s each on 16 vCPUs (AMD EPYC), summing to 4.3 min.", "Together these used 8.6 vCPU-hours."]}}